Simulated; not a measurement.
{"what": "Modifying a surface, as before an etch: added O, on bare Au(111)", "coverage": "3 O atoms in the cell, which is 3.4 per nm², or 1/4 for each (1×1) cell of the unreconstructed face", "series": "The coverage changes, through 1, 3, 4, 6, 9, 12, 18 and 24 in the cell.", "method": "Plane-wave PAW DFT in our DFT code, with a smooth cutoff centred on 570 eV, a shifted 4×4 mesh, a dipole correction, and Gaussian smearing of 0.2 eV, extrapolated to zero. Slabs and gases were relaxed in r²SCAN+rVV10. RPBE and rev-vdW-DF2 are single points on the r²SCAN+rVV10 structures and lattice, and of those only rev-vdW-DF2 has dispersion. The cell keeps the untreated lattice, so a modified layer can be strained. Energies have no zero-point, thermal or spin–orbit terms, and none is a barrier. Each slab's energy had a search for lower electronic states, spin-polarised ones included. Each gas is the lowest of a few shapes, in each functional's own lowest spin, which needn't be the measured ground state.", "starting_surface": "Au₆₀, over 87.4 Å². The slab was cut from the bulk crystal, with 5 atomic layers. The lowest 2 are held at the bulk's places. It lacks any reconstruction that needs a larger cell or another number of atoms, which the real clean face can have.", "search": "Basin hopping with short anneals, on the learned potentials PET-MAD-XS and PET-MAD-S (1.6), which have no spin, tried 6,848 structures, with the added atoms on the surface, in its bonds and beneath it. The lowest structures on like materials were also tried here, first on a learned potential. The surface's own atoms could move, but none was added or lost. A structure didn't count if a molecule had come off, if two like added atoms had bonded, if one lay among the held atoms, or if it stood over 6 Å above the starting top. DFT calculated 16 of them and relaxed 11, with PET-MAD-S choosing the optimiser's steps. DFT ranked them without spin, apart from the few that had a search for lower states. The lowest in this cell needn't be the real surface's form, nor one that it can reach.", "known_errors": "This kind's check against measurements passed for structures, and missed for energies and levels. In r²SCAN+rVV10, 25 bond lengths of adatoms on metals, Si and Ge were off by a mean 1.3% (0.03 Å), and the commonest site was right in all 30 layers, though for I on Ni(100) the lowest structure was a rebuilt one, and not the measured overlayer. It overbound H, O, Cl and I on metals by a mean 12% of the bond to the free atom (0.41 eV in 14 cases, against a mark of 8%), and by 28% in the four with a halogen. On those 14, rev-vdW-DF2 erred by 12% and RPBE by 5%. They take the lowest calculated coverage, which can be below the measured one. In r²SCAN+rVV10, eight changes of a work function, ionisation energy or electron affinity were off by a mean 38% (0.51 eV, against a mark of 25%), and 11 of 12 measured signs were right. The largest error was 87% (2.6 eV), for O on diamond, where the search found a rebuilt layer that the real surface needn't have. Against nine measured enthalpies of reactions among main-group gases, the bare electronic energies were off by a mean 2% (0.16 eV) in r²SCAN+rVV10, 8% in RPBE, 5% in rev-vdW-DF2 and 2% in HSE06. Against four of tungsten's fluorides, which also lack spin–orbit coupling, r²SCAN+rVV10 overbound by a mean 7% (0.9 eV). Removal energies haven't been checked against measurements, and aren't etch rates. They can jump by several eV between coverages, with how well the hole heals. Of about 1,600 whose remaining atoms another calculation also reached, a fifth were over 10% lower with the rest in its lowest known form. RPBE's removal energies can be far below the others'. In one test each on Si, TiN and HfO₂, relaxing the slabs in RPBE at its own volume raised them by 1, 5 and 19% (up to 0.65 eV), which closed under a fifth of that difference. A second search, twice as hard and from another seed, ended over 0.05 eV a cell above or below the first in 3 of 78 plain overlayers, and in 33 of 76 rebuilt layers. Those 33 differed by a median 3% of the mean reaction energy (0.04 eV), and four by over 10%. On the same structures and one k-point, VASP differed from our DFT code by a mean 0.7% in both 173 reaction energies (0.01 eV) and 100 removal energies (0.03 eV). Lower structures can still have been missed. A rebuilt layer's shift of levels depends on the structure that its search ended in, which all the methods share. In 76 such layers a second search moved it by a mean 22% (0.24 eV) in r²SCAN+rVV10, and by up to 2 eV, with a change of sign. It moved 78 plain overlayers' shifts by a mean 4%, and seven of those by 0.05 to 0.5 eV.", "lowest_structure_in_r²SCAN+rVV10": "Back bonds broken in the cell: 6. Added atoms that lie beneath a neighbour: 0. Atoms other than H, N, O, S and halogens that lie over 1.2 Å from the starting places that they best match: 2 Au (up to 1.3 Å).", "reaction_energies_eV (negative is downhill)": [{"reaction": "1/2 O₂(g) → O(surface)", "mean_from_the_starting_surface": {"r²SCAN+rVV10": -0.13, "RPBE": 0.26, "rev-vdW-DF2": -0.11}, "methods_on_its_sign": "they disagree, though the two with dispersion agree", "mean_from_1_to_3_in_the_cell": {"r²SCAN+rVV10": -0.1, "RPBE": 0.19, "rev-vdW-DF2": -0.1}}, {"reaction": "O(g) → O(surface)", "mean_from_the_starting_surface": {"r²SCAN+rVV10": -2.97, "RPBE": -2.64, "rev-vdW-DF2": -3.19}, "methods_on_its_sign": "they agree"}, {"reaction": "H₂O(g) → O(surface) + H₂(g)", "mean_from_the_starting_surface": {"r²SCAN+rVV10": 2.35, "RPBE": 2.62, "rev-vdW-DF2": 2.31}, "methods_on_its_sign": "they agree"}], "taking_off_an_atom": {"about": "The energy to take one atom of the surface into the gas, alone or with ligands from within 5 Å. PET-MAD-S ranked up to 12 unlike atoms that have enough within that reach, mostly with only their own and the nearest others, and DFT relaxed what the easiest of those left behind. That had no further search, so each value is an upper bound on its reaction's energy in this cell. A lone atom was taken from a modified site. Bonds and moves are net changes, since a like atom can drop into the hole. Only these products were tried.", "from_this_surface": [{"leaves_as": "Au(g)", "its_unpaired_electrons_in_r²SCAN+rVV10": 1, "energy_eV": {"r²SCAN+rVV10": 3.96, "RPBE": 2.82, "rev-vdW-DF2": 3.54}, "methods_on_the_sign": "they agree", "bonds_cut": {"Au–Au": 7, "Au–O": 1}, "net_bonds_gained_by_the_rest": {"Au–O": 1, "Au–Au": 2}, "atoms_tried": 4, "largest_move_of_the_rest_Å": 1.87}, {"leaves_as": "AuO(g)", "its_unpaired_electrons_in_r²SCAN+rVV10": 1, "energy_eV": {"r²SCAN+rVV10": 4.61, "RPBE": 3.16, "rev-vdW-DF2": 4.19}, "methods_on_the_sign": "they agree", "bonds_cut": {"Au–Au": 3, "Au–O": 3}, "net_bonds_gained_by_the_rest": {"Au–O": 1, "Au–Au": 1}, "its_ligands": "It had 1 of its 1 ligand already.", "atoms_tried": 7, "largest_move_of_the_rest_Å": 1.97}], "from_the_starting_surface": [{"leaves_as": "Au(g)", "its_unpaired_electrons_in_r²SCAN+rVV10": 1, "energy_eV": {"r²SCAN+rVV10": 4.62, "RPBE": 3.02, "rev-vdW-DF2": 4.09}, "methods_on_the_sign": "they agree", "bonds_cut": {"Au–Au": 9}, "atoms_tried": 1, "largest_move_of_the_rest_Å": 0.1}]}, "the_modified_layer": {"about": "All in r²SCAN+rVV10, as means over each group. For the surface's own atoms, two numbers are the values before and after the modification. Bonds are judged by distance. A back bond joins two of the starting surface's atoms, other than H and terminal groups, and counts as broken once it's 25% longer or another atom has gone into it. ICOHP (more negative for a stronger covalent bond, and not a bond energy) and the bond order ICOBI come from our DFT code's own, still provisional projection, and compare only between bonds of the same elements. Bader's charges are left out where their basins are in doubt. Löwdin's depend on the projection, and show only trends.", "added_atoms": [{"atoms": "3 O, bonded to 3 Au", "height_over_those_Å": 0.82, "Bader_charge_e": -0.83, "Löwdin_charge_e": -0.85, "O–Au": {"length_Å": 2.054, "range_Å": [1.97, 2.14], "ICOHP_eV": -2.79, "ICOBI": 0.38}}], "lowest_and_highest_added_atom_over_the_starting_top_Å": [1.24, 1.63], "mean_distance_to_the_nearest_like_added_atom_Å": {"O": 3.95}, "the_surface's_atoms": [{"atoms": "5 Au, bonded to 1 O of the added atoms", "rise_Å": -0.03, "Bader_charge_e": [-0.03, 0.21], "change_of_Löwdin_charge_e": 0.26, "back_bonds_an_atom": {"before": 9.0, "kept": 9.0}, "kept_back_bonds": {"to": "Au", "length_Å": [2.907, 2.941], "ICOHP_eV": [-0.68, -0.62], "ICOBI": [0.107, 0.1]}}, {"atoms": "2 Au, bonded to 2 O of the added atoms", "rise_Å": 1.27, "Bader_charge_e": [-0.04, 0.52], "change_of_Löwdin_charge_e": 0.48, "back_bonds_an_atom": {"before": 9.0, "kept": 6.0, "broken": 3.0}, "kept_back_bonds": {"to": "Au", "length_Å": [2.899, 3.182], "ICOHP_eV": [-0.74, -0.24], "ICOBI": [0.121, 0.051]}}], "broken_back_bonds_in_the_cell": 6}, "levels_eV": {"work_function_before_and_after": {"r²SCAN+rVV10": [5.27, 5.72], "RPBE": [4.99, 5.4], "rev-vdW-DF2": [5.44, 5.83]}, "its_change": {"r²SCAN+rVV10": 0.45, "RPBE": 0.41, "rev-vdW-DF2": 0.39}}, "other_structures": {"others_that_r²SCAN+rVV10_relaxed_to_within_0.01_to_0.2_eV_a_cell": 4, "some_with_other_sites_or_bonds (which needn't be the next lowest)": [{"r²SCAN+rVV10_energy_above_this_one_eV_a_cell": 0.1, "added_atoms": "3 O bonded to 3 Au, in an fcc hollow. Broken bonds of the surface's own: 0."}]}, "structure": {"about": "Relaxed in r²SCAN+rVV10, in Cartesian Å, and without its 36 deepest atoms.", "cell": [[10.044, 0.0, 0.0], [-5.022, 8.698, 0.0], [0.0, 0.0, 29.0]], "added": ["O 6.11 6.75 13.10", "O 2.20 7.21 12.72", "O 2.65 1.66 12.72"], "others": ["Au 4.17 6.99 12.74", "Au -3.16 8.55 12.74", "Au 1.54 2.95 11.49", "Au 6.67 0.12 11.48", "Au 9.26 1.30 11.45", "Au 1.48 5.69 11.45", "Au 4.33 1.54 11.44", "Au -0.90 4.25 11.40", "Au 6.76 2.88 11.40", "Au 6.74 5.67 11.37", "Au 4.14 4.47 11.36", "Au -0.96 7.32 11.35", "Au 5.83 7.25 9.14", "Au 0.84 1.37 9.13", "Au 3.37 8.63 9.13", "Au 0.81 7.25 9.10", "Au 3.32 2.90 9.10", "Au 0.84 4.32 9.10", "Au 5.84 1.41 9.10", "Au 3.34 5.84 9.08", "Au 3.27 0.00 9.08", "Au 5.85 4.35 9.04", "Au -1.71 5.78 9.04", "Au 8.40 2.81 9.04"]}, "run_times": ["r²SCAN+rVV10 relaxation of the starting surface in our DFT code, with other functionals' single points (60 atoms): 2,122 s on 16 vCPUs (Intel Xeon).", "r²SCAN+rVV10 relaxations of a gas in our DFT code, with other functionals' single points, 6 runs (1 to 3 atoms): 29 to 971 s each on 8 vCPUs (AMD EPYC, Intel Xeon).", "relaxations with the treatment undone, on the learned potential PET-MAD-S (1.6): 39 s on 32 vCPUs (Intel Xeon).", "r²SCAN+rVV10 relaxations of the surfaces that products leave behind, in our DFT code, with other functionals' single points, 2 runs (59 to 61 atoms): 1,053 to 3,429 s each on 32 vCPUs (AMD EPYC, Intel Xeon).", "basin hopping on the learned potentials PET-MAD-XS and PET-MAD-S (1.6), 2 runs (63 atoms): 463 to 610 s each on 16 vCPUs (Intel Xeon).", "r²SCAN+rVV10 relaxations of a coverage's candidates in our DFT code, with other functionals' single points (63 atoms): 3,522 s on 32 vCPUs (Intel Xeon).", "relaxations with a learned potential, and not DFT (63 atoms): 1 s on one shared H100."]}